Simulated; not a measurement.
{"formula": "Na3Sr2EuBiSb2", "space_group": "Amm2", "property": "Mössbauer parameters", "of": {"nucleus": "151Eu"}, "method": {"name": "r²SCAN+rVV10", "program": "dft", "known_error": "In our tests its isomer shifts missed 26 measured ones by 1.3 mm/s on average, of a range of 14."}, "notes": ["The parameters are for atoms at rest. Velocities are for the γ ray of 21.54 keV. The coupling is eQVzz, for the ground level's tabulated quadrupole moment Q of +903 mb (Stone, IAEA, INDC(NDS)-0833, 2021).", "The isomer shift is against EuF₃, from the density at the nucleus by a straight line that is fitted to the measured shifts of 26 sites. It spreads the shifts of Eu(II) about half as widely again as they are measured. For Eu(III) it has held only in oxides and a fluoride. Beside Cl and Br, r²SCAN left that ion partly divalent, and its shift 4 mm/s too low. We haven't compared this nucleus's calculated couplings with measured ones.", "Spin–orbit coupling is left out, which can move the gradients at and beside Eu, Bi and Sb. In our tests it moved some heavy elements' by next to nothing, and Bi's in Bi₂Se₃ by over half.", "The gradients are those of the magnetic state, whose order, uneven filling of the orbitals or slight distortion can give a site a gradient or an asymmetry that the structure's symmetry forbids.", "The remaining notes are on the crystal's structure and ground state.", "r²SCAN can make the volume of a compound of divalent Eu 5% too small.", "r²SCAN puts europium's filled 4f states too high, so the real gap may be much wider than r²SCAN's.", "The ground state's two gaps alone don't show whether spin–orbit coupling has inverted the bands.", "With spin–orbit coupling a gap in r²SCAN+rVV10 is usually too narrow, unless the bands are inverted, so it needn't be nearer the real one than the gap without.", "r²SCAN+rVV10 can choose the wrong magnetic order, or give one to a crystal that really has none."], "caution": "The crystal's structure or ground state is in some doubt; see the notes after the results.", "structure": {"cell": {"a": 4.853, "b": 14.169, "c": 8.234}, "sites": [["Na", "2a", 0, 0, 0], ["Na", "4d", 0, 0.1221, 0.366], ["Sr", "4e", 0.5, 0.2112, 0.0313], ["Eu", "2b", 0.5, 0, 0.6628], ["Bi", "2b", 0.5, 0, 0.2476], ["Sb", "4d", 0, 0.1647, 0.7422]], "relaxed_in": "r²SCAN+rVV10", "starting_structure": "a calculated one from the Open Quantum Materials Database"}, "values": {"sites": {"Eu": {"isomer_shift_mm_per_s": -11.8, "quadrupole_coupling_mm_per_s": 13.64, "Vzz_1e21_V_per_m2": 10.9, "asymmetry": 0.0, "Vzz_axis": "along c (towards a neighbouring Bi)"}}}, "ground_state": {"method": "r²SCAN+rVV10", "program": "dft", "energy_above_hull_meV_per_atom": 2, "magnetic_order": "ferromagnetic", "kind_of_order_is_decided_in_this_method": false}, "notes_on_the_results": {"notes": ["No hyperfine field is given, since in our tests at Eu and Gd its contact part was 3 to 8 times the whole measured field.", "The remaining notes are on the crystal's structure and ground state.", "The magnetic order is undecided, since the lowest states are too close to rank with confidence.", "The gap depends on the order: in r²SCAN+rVV10 and on the same k-points, another state, with opposed spins and no net moment, has a gap that is 0.11 eV wider."]}, "run_times": {"this_property": ["r²SCAN+rVV10 single point with electric field gradients (9 atoms, 240 k-points, spin-polarised): 41 s on 16 vCPUs (AMD EPYC)."]}}